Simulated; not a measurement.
{"formula": "Mg0.246Ca0.754S", "space_group": "Fm-3m", "property": "random alloy", "of": {"alloy": "Mg1-xCaxS", "x": 0.754}, "method": {"name": "r²SCAN on a special quasirandom cell of 130 atoms, at 0 K and without the entropy of mixing; the gap is HSE06's without spin–orbit coupling, self-consistent on one k-point, plus what a dense mesh adds in the end members, and with degenerate band edges averaged", "program": "The DFT code, and icet 4.0 for the arrangement", "known_error": "In our tests on 150 semiconductors to which it gave 1 to 4 eV, HSE06 missed the measured gap by 0.3 eV on average, and was up to about 1 eV too narrow in ionic ones; in 15 alloys, mostly of tetrahedral semiconductors, its bowing was 0.2 eV off on average."}, "notes": ["The gap with spin–orbit coupling is HSE06's, less the 0.03 eV that the coupling takes from the end members' gaps in r²SCAN, in proportion.", "The distances are means over each shared site's 6 nearest atoms.", "The formation energy is relative to hcp Mg, fcc Ca and orthorhombic S₈."], "values": {"band_gap_eV": 3.57, "band_gap_with_spin_orbit_eV": 3.54, "gap_type": "indirect", "valence_top_at": "Γ", "conduction_bottom_at": "X", "bowing_at_this_x_eV": -0.36, "end_members_gaps_in_this_structure_eV": {"MgS": 3.8, "CaS": 3.41}, "mixing_energy_meV_per_atom": 31.8, "interaction_parameter_eV_per_shared_site": 0.343, "formation_energy_eV_per_atom": -2.236, "density_g_per_cm3": 2.6, "volume_Å3_per_atom": 21.77, "volume_above_vegards_law_percent": 0.5, "mean_nearest_neighbour_distances_Å": {"Mg–S": 2.72, "Ca–S": 2.82}}, "structure": {"cell": {"a": 5.585}, "sites": [[{"Mg": 0.246, "Ca": 0.754}, "4a", 0, 0, 0], ["S", "4b", 0.5, 0.5, 0.5]], "relaxed_in": "r²SCAN", "starting_structure": "one between the relaxed MgS and CaS, both begun in the structure of MgS, which is a measured one from the Crystallography Open Database"}, "ground_state": {"method": "r²SCAN", "program": "dft", "energy_above_hull_meV_per_atom": 32}, "notes_on_the_results": {"notes": ["The structure is the supercell's average, in MgS's symmetry, and the atoms lie up to 0.19 Å from its sites. A learned potential took the relaxation's first steps, and DFT finished it."]}, "run_times": {"this_property": ["r²SCAN single point, 2 runs (2 atoms): 4 s (6×6×6 k-mesh, spin-polarised) and 5 s (1,024 k-points) on 4 vCPUs (Intel Xeon).", "r²SCAN relaxation (2 atoms, 6×6×6 k-mesh, 4 steps): 3 s on 4 vCPUs (Intel Xeon).", "r²SCAN single point with band energies, 3 runs (2 atoms, 6×6×6 k-mesh): from 3 s (bands at 18 k-points) to 4 s (bands at 68 k-points) on 4 vCPUs (Intel Xeon), summing to 10 s.", "The learned potential PET-MAD, first guess at the structure, which DFT may not use (2 atoms): 12 s on 4 vCPUs (Intel Xeon).", "r²SCAN single point, 4 runs (2 atoms): from 4 s (9×9×9 k-mesh) to 7 s (520 k-points) on 4 vCPUs (AMD EPYC), summing to 22 s.", "r²SCAN relaxation (2 atoms, 6×6×6 k-mesh, 4 steps): 6 s on 4 vCPUs (AMD EPYC).", "r²SCAN relaxation (130 atoms, 2×2×2 k-mesh, 4 steps): 2.2 min on 16 vCPUs (AMD EPYC).", "r²SCAN single point with band energies, 4 runs (2 atoms): from 4 s (6×6×6 k-mesh, bands at 5 k-points) to 6 s (6×6×6 k-mesh, bands at 52 k-points) on 4 vCPUs (AMD EPYC), summing to 18 s.", "r²SCAN single point with band energies (130 atoms, 1 k-point, bands at 4 k-points): 39 s on 16 vCPUs (AMD EPYC).", "The learned potential PET-MAD, relaxations of the shaken end members, with the choice of their supercell (130 atoms): 50 s on 4 vCPUs (AMD EPYC).", "HSE06 single point with band energies, 4 runs (2 atoms, bands at 2 k-points): from 5 s (5×5×5 k-mesh) to 8 s (65 k-points) on 16 vCPUs (AMD EPYC), summing to 24 s.", "icet and the learned potential PET-MAD, search for a special quasirandom structure, and its relaxation to start DFT from (130 atoms): 74 s on 4 vCPUs (AMD EPYC).", "r²SCAN+SOC single point with band energies, 2 runs (2 atoms, 65 k-points, bands at 2 k-points): 5 to 8 s each on 4 vCPUs (AMD EPYC).", "HSE06 single point with unfolded bands (130 atoms, 1 k-point, bands at 2 k-points): 20 min on 32 vCPUs (AMD EPYC).", "Together these used 12 vCPU-hours.", "Its runs, timed or not, include those on its pure end members."]}}